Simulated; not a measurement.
{"formula": "MnFe3Nb8O24", "space_group": "P1", "property": "relaxed structure and formation energy", "method": {"name": "r²SCAN+U (U = 1.7 eV on Mn and 2.5 eV on Fe)", "program": "dft", "known_error": "On oxides and halides with a U in our tests, it missed measured formation enthalpies by 0.03 eV per atom and volumes by 1% on average. Its competing phases and elements may have used any of our builds. Put on one zero, their energies agreed within 0.13 meV per atom in nine of ten, but about one magnetic run in fifty ended in another state."}, "notes": ["A learned potential took the relaxation's first steps, and DFT finished it. No distortion of lower symmetry was looked for, except any that an order of spins or orbitals brings, so the crystal may be unstable against one.", "The hull is built from a list of measured and predicted phases of these elements, in the same method. Most of those were relaxed by a learned potential and then loosely by DFT, which in a few left the potential's cell as it was.", "The energies of the metals with a U, and of O₂, F₂ and Cl₂, each have a shift that is fitted to measured formation enthalpies.", "A label such as Fe1 counts that element's sites, in the structure's order.", "The crystal's structure is within 0.1 Å of space group P2.", "The formation energy is relative to Mn's fitted energy, Fe's fitted energy, bcc Nb and O₂'s fitted energy.", "Our list of phases has no other structure of this formula, so none was compared.", "The relaxed crystal is itself among the listed phases, one from the Materials Project.", "In our tests on oxides, the gap in r²SCAN with a U missed measured ones by 0.5 eV on average, and was about as often too wide as too narrow.", "r²SCAN+U can choose the wrong magnetic order, or give one to a crystal that really has none.", "With a U, an order of the d orbitals can distort a crystal far more than it really does."], "caution": "Some of these results are doubtful; see the notes after them.", "values": {"formation_energy_eV_per_atom": -2.753, "energy_above_hull_meV_per_atom": 0, "band_gap_eV": 1.92, "gap_is_direct": true, "least_direct_gap_eV": 1.92, "density_g_per_cm3": 5.36, "volume_Å3_per_atom": 11.62, "magnetic_order": "ferrimagnetic", "kind_of_order_is_decided_in_this_method": false, "net_moment_μB_per_formula_unit": 7.0, "dimensions_of_bonding": 3, "is_polar": true, "nearest_neighbours_Å": {"Nb–O": 1.8, "Fe–O": 2.08, "Mn–O": 2.13}, "neighbours": {"Mn": "6 O at 2.13 to 2.21 Å [MnO₆ octahedron, angles 80 to 105°]", "Fe1, Fe2 and Fe3": "6 O at 2.08 to 2.17 Å [FeO₆ octahedron, angles 81 to 104°]", "Nb1, Nb2, Nb4, Nb5, Nb7 and Nb8": "6 O at 1.80 to 2.32 Å [NbO₆ octahedron, uneven bonds, angles 75 to 106°]", "Nb3 and Nb6": "6 O (5 at 1.81 to 2.07 and 1 at 2.32 to 2.33 Å) [NbO₆ octahedron, uneven bonds, angles 74 to 105°]", "O1, O11, O13 and O23": "1 Nb at 1.80 to 1.81 Å and 2 Fe at 2.12 to 2.15 Å", "O2, O12, O14 and O24": "1 Nb at 1.80 to 1.81 Å, 1 Fe at 2.12 to 2.17 Å and 1 Mn at 2.14 to 2.21 Å", "O3, O8, O9 and O20": "3 Nb (2 at 1.95 to 2.07 and 1 at 2.32 to 2.33 Å, the nearest two 132 to 133° apart)", "O4, O15, O16 and O22": "3 Nb at 1.95 to 2.32 Å", "O5, O7, O10, O17, O18 and O21": "2 Nb at 1.91 to 2.10 Å and 1 Fe at 2.08 to 2.17 Å", "O6 and O19": "2 Nb at 1.91 to 2.08 Å and 1 Mn at 2.13 to 2.14 Å"}, "shortest_distances_of_other_pairs_Å": {"Fe–Fe": 3.17, "Mn–Fe": 3.21, "Nb–Nb": 3.28, "Fe–Nb": 3.5, "Mn–Nb": 3.52}, "lowest_mixture_of_other_formulas": [{"formula": "FeNb2O6", "space_group": "Pbcn", "share_of_atoms": 0.75, "formation_energy_eV_per_atom": -2.718, "structure_is_from": "the Materials Project"}, {"formula": "MnNb2O6", "space_group": "Pbcn", "share_of_atoms": 0.25, "formation_energy_eV_per_atom": -2.861, "structure_is_from": "the Materials Project"}], "energy_above_that_mixture_meV_per_atom": 0}, "structure": {"cell": {"a": 5.055, "b": 5.764, "c": 14.359, "alpha": 89.84, "beta": 89.79, "gamma": 89.89}, "sites": [["Mn", "1a", 0, 0, 0], ["Fe", "1a", 0.495, 0.1617, 0.5007], ["Fe", "1a", 0.5007, 0.6569, 0.0009], ["Fe", "1a", 0.9952, 0.4944, 0.5006], ["Nb", "1a", 0.0001, 0.0082, 0.6602], ["Nb", "1a", 0.4968, 0.6458, 0.3396], ["Nb", "1a", 0.4978, 0.1427, 0.8377], ["Nb", "1a", 0.499, 0.1465, 0.1622], ["Nb", "1a", 0.5008, 0.645, 0.6604], ["Nb", "1a", 0.9968, 0.0116, 0.3401], ["Nb", "1a", 0.9977, 0.5111, 0.162], ["Nb", "1a", 0.9988, 0.5084, 0.8378], ["O", "1a", 0.146, 0.2167, 0.4193], ["O", "1a", 0.1525, 0.7084, 0.0811], ["O", "1a", 0.1715, 0.1991, 0.7544], ["O", "1a", 0.1725, 0.7013, 0.7434], ["O", "1a", 0.1745, 0.7282, 0.4025], ["O", "1a", 0.1787, 0.2278, 0.0987], ["O", "1a", 0.3186, 0.4244, 0.9013], ["O", "1a", 0.3245, 0.9559, 0.2562], ["O", "1a", 0.325, 0.4565, 0.2452], ["O", "1a", 0.3251, 0.9329, 0.596], ["O", "1a", 0.3441, 0.449, 0.5806], ["O", "1a", 0.3521, 0.9367, 0.9185], ["O", "1a", 0.6463, 0.4402, 0.4193], ["O", "1a", 0.6498, 0.9455, 0.0818], ["O", "1a", 0.6716, 0.452, 0.7539], ["O", "1a", 0.6721, 0.9516, 0.7431], ["O", "1a", 0.6744, 0.9295, 0.4023], ["O", "1a", 0.6757, 0.4325, 0.0972], ["O", "1a", 0.8181, 0.2238, 0.9003], ["O", "1a", 0.8244, 0.7026, 0.2559], ["O", "1a", 0.8255, 0.7221, 0.596], ["O", "1a", 0.8257, 0.203, 0.2446], ["O", "1a", 0.8441, 0.2063, 0.5804], ["O", "1a", 0.8441, 0.7078, 0.9176]], "relaxed_in": "r²SCAN+U (U = 1.7 eV on Mn and 2.5 eV on Fe)", "before_relaxation": {"source": "a calculated one from the Materials Project", "space_group": "P2", "cell": {"a": 5.133, "b": 5.88, "c": 14.53, "beta": 90.12}, "sites": [["Mn", "1a", 0, 0, 0], ["Fe", "1b", 0, 0.5091, 0.5], ["Fe", "1c", 0.5, 0.3426, 0], ["Fe", "1d", 0.5, 0.8383, 0.5], ["Nb", "2e", 0.0025, 0.4911, 0.8382], ["Nb", "2e", 0.0027, 0.992, 0.6607], ["Nb", "2e", 0.4958, 0.854, 0.1623], ["Nb", "2e", 0.4984, 0.3536, 0.3397], ["O", "2e", 0.1539, 0.7915, 0.5806], ["O", "2e", 0.1553, 0.2931, 0.9193], ["O", "2e", 0.1673, 0.7996, 0.2447], ["O", "2e", 0.1692, 0.2993, 0.2559], ["O", "2e", 0.1789, 0.2754, 0.5974], ["O", "2e", 0.1838, 0.7739, 0.901], ["O", "2e", 0.3169, 0.5706, 0.0972], ["O", "2e", 0.3212, 0.0663, 0.4029], ["O", "2e", 0.3324, 0.046, 0.7441], ["O", "2e", 0.3332, 0.5445, 0.7541], ["O", "2e", 0.3413, 0.5536, 0.42], ["O", "2e", 0.3498, 0.0563, 0.0808]]}}, "notes_on_the_results": {"notes": ["The crystal's relaxation began in space group P2 with 36 atoms in the primitive cell, and didn't keep that symmetry.", "Through its 6 O, Mn shares edges with 2 Fe, and corners with 8 Nb. Through their 6 O, Fe1 and Fe3 each share edges with 2 Fe, and corners with 8 Nb. Through its 6 O, Fe2 shares edges with 2 Mn, and corners with 8 Nb. Through its 6 O, each Nb shares edges with 2 Nb, and corners with 0 to 2 Mn, 2 to 4 Fe and 4 Nb (Nb–O–Nb 128 to 133°).", "The magnetic order is undecided, since the lowest states are too close to rank with confidence.", "The gap depends on the order: in r²SCAN+U and on the same k-points, another state, with opposed spins and no net moment, has a gap that is 0.09 eV wider.", "Occupations of the d shells' natural orbitals, out of 1 for each spin, with U = 2.5 eV on Fe and 1.7 eV on Mn: Mn, majority 0.99 × 3, 0.97 × 2 and minority 0.09 × 2, 0.03 × 2, 0.02; Fe3, majority 1.00 × 2, 0.99, 0.98 × 2 and minority 0.97, 0.11, 0.08, 0.03 × 2; Fe2, majority 1.00 × 2, 0.99, 0.98 × 2 and minority 0.98, 0.11, 0.08, 0.03 × 2; Fe1, majority 1.00 × 2, 0.99, 0.98 × 2 and minority 0.97, 0.11, 0.08, 0.03 × 2.", "The electrons with a U may settle in several states, and this is the lowest that a search found in this cell. The orbitals with a U have less symmetry than the starting structure, and the atoms were free to follow.", "The band gap is direct, at a point near k = (−0.08, 0.02, 0.21). Both edges of the gap belong to the minority spin. The valence bands are as high at Γ, to within 0.01 eV. Here k is in the reciprocal axes of the conventional cell."]}, "run_times": {"relaxation_and_ground_state": ["The learned potential PET-OMat, first guess at the structure, which DFT may not use (36 atoms): 7 s on 4 vCPUs (AMD EPYC).", "r²SCAN+U single point, 5 runs (36 atoms, 24 k-points, spin-polarised): 86 s to 11 min each on 4 vCPUs, summing to 28 min.", "r²SCAN+U search for the lowest filling of the orbitals, 3 runs (36 atoms, 9 k-points, spin-polarised, light settings): 6.6 to 27 min each on 4 vCPUs, summing to 52 min.", "r²SCAN+U relaxation (36 atoms, 24 k-points, spin-polarised, 11 steps): 13 s on one H100 GPU.", "r²SCAN+U relaxation (36 atoms, 24 k-points, spin-polarised, 5 steps): 4.6 min on 4 vCPUs (AMD EPYC 9R45).", "r²SCAN+U relaxation, 3 runs (36 atoms, spin-polarised, 2 steps): from 33 s (24 k-points) to 2.5 min (96 k-points) on 16 vCPUs (AMD EPYC), summing to 5.0 min.", "r²SCAN+U single point, 45 runs (spin-polarised, light settings): from 14 s (36 atoms, 12 k-points) to 1.8 min (72 atoms, 18 k-points) on 16 vCPUs (AMD EPYC), summing to 49 min.", "r²SCAN+U relaxation, 2 runs (spin-polarised): 5.7 min (36 atoms, 96 k-points, 5 steps) and 8.0 min (72 atoms, 48 k-points, 2 steps) on 16 vCPUs (AMD EPYC).", "r²SCAN+U single point with band energies, 3 runs (36 atoms, 96 k-points, spin-polarised): from 1.8 min (bands at 15 k-points) to 2.9 min (bands at 83 k-points) on 16 vCPUs (AMD EPYC), summing to 7.0 min.", "Together these used 26 vCPU-hours and 13 s of an H100."]}}